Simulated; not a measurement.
{"formula": "Y5Sc4Ga4", "space_group": "I4/m", "property": "Bader charges", "method": {"name": "r²SCAN, with Bader's analysis of the density", "program": "our DFT code", "known_error": "In our tests on over 100 crystals, our DFT code's and VASP's mean charges of an element differed by 0.01 e in the median, and by about 0.3 e at most, in perchlorates, where our DFT code's match a calculation with all the electrons."}, "notes": ["Sites are numbered by element in the order of the structure's list, and are given only where an element's atoms differ by 0.05 e or more.", "A Bader charge is not an oxidation state: in a salt it's usually smaller, and in an alloy it also counts how the atoms share the space.", "Our own script averages the atoms' charges, and gives any maximum of the density on a bond between two like atoms of a non-metal or metalloid to those atoms.", "Electrons between the atoms, as in an electride, count as an atom's unless the density has a maximum there."], "caution": "The crystal's structure or ground state is in some doubt; see the notes after the results.", "structure": {"cell": {"a": 11.898, "c": 4.518}, "sites": [["Y", "2a", 0, 0, 0], ["Y", "8h", 0.3041, 0.3793, 0], ["Sc", "8h", 0.1035, 0.5852, 0], ["Ga", "8h", 0.0716, 0.248, 0]], "relaxed_in": "r²SCAN", "starting_structure": "a calculated one from the Alexandria database"}, "values": {"mean_charges_e": {"Y": 1.29, "Sc": 1.03, "Ga": -2.54}, "charges_of_unlike_sites_e": {"Y1": 0.75, "Y2": 1.42}, "mean_basin_volumes_Å3": {"Y": 20.6, "Sc": 15.9, "Ga": 37.6}, "electrons_outside_the_atoms_per_formula_unit": 0.4}, "ground_state": {"method": "r²SCAN", "program": "our DFT code", "energy_above_hull_meV_per_atom": 49, "magnetic_order": "ferrimagnetic", "kind_of_order_is_decided_in_this_method": false}, "notes_on_the_results": {"notes": ["The density has maxima away from the nuclei, whose 0.40 electrons per formula unit belong to no atom.", "The remaining notes are on the crystal's structure and ground state.", "The magnetic order is undecided, since the lowest states are too close to rank with confidence. DFT often gives a metal weak moments that the real one lacks, so this one's may not be real."]}, "run_times": {"this_property": ["Our DFT code, r²SCAN single point with Bader charges (13 atoms, 324 k-points, spin-polarised): 55 s on 16 vCPUs (AMD EPYC)."]}}